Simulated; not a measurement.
{"subject": "Segregation of Al in place of Co to the Σ5 (310)[001] symmetric tilt boundary of CoSi2 (fluorite)", "series": ["Guests in place of Co at the Σ5 (310)[001] symmetric tilt boundary of CoSi2 (fluorite), in which the guest changes", "Al in place of Co at the grain boundaries of CoSi2 (fluorite), in which the boundary changes"], "method": "Plane-wave PAW r²SCAN, at a cutoff of 510 eV, with no spin–orbit coupling, zero-point energy or entropy. The periodic cell has 174 sites and one guest for every 0.89 nm² of the boundary, 8.4 Å from its images. Its size is fixed, and its second boundary, whose atoms are held, is 12.4 Å away. The learned potential PET-MAD proposed forms at the boundary from 78 starts. r²SCAN relaxed 7 of those forms, mostly the likeliest to be lowest. The perfect crystal, in a cell of 96 sites, was searched likewise. Throughout, the perfect crystal included, the guest replaces one Co atom. It may prefer another sort of site, which isn't compared here. A guest beside a vacancy wasn't tried, and a large one may lie lower there. Relaxations ran to 0.015 eV/Å, looser than the program's default, on 4 k-points with a Gaussian smearing of 0.25 eV. Each energy is a single point on 26 k-points, at a smearing of 0.15 eV, with a search for lower electronic states, extrapolated to no smearing. In those the program solves a few k-points and interpolates to the rest, which isn't its default, and the search's trials take a coarser mesh. The other cells' meshes are about as dense. The other methods are such single points on r²SCAN's lowest structures, scaled to their own volume of CoSi2: PBEsol (390 eV, lengths × 0.9993) and RPBE (390 eV, lengths × 1.0144). Neighbours are an element's atoms up to 1.25 times as far as its nearest. A segregation energy is a form's energy less that of the guest's lowest form in the perfect crystal, so a negative one means that the boundary binds it. Whether the guest would dissolve or precipitate isn't tested.", "known_errors": "In our tests on 6 cases in conducting compounds, twice the area moved the lowest segregation energy by 0.03 eV on average (3% of the mean size, and at most 0.05 eV), and the change in the work of separation by 0.02 eV on average (2% of the mean size, and at most 0.03 eV). Harder searches on other potentials found a form over 0.05 eV lower, in the bulk or at the boundary, in 1 of 20 random cases, and on the faces in 1 of 20. The wider cells were of NiAl, RuAl and TiN, the searches were in those, ZrN and TaN, and neither had a silicide or an antisite. ", "lab_check": "Too few measurements could be compared to pass or fail our segregation energies in conducting compounds. Against the only one, a loosely measured free energy in NiAl, r²SCAN bound the guest too strongly, by 438% of the measured size.", "clean_boundary": {"method": "r²SCAN", "crystal": "fluorite", "sigma": 5, "disorientation_deg": 36.87, "energy_J_m2": 1.29, "excess_volume_A": 0.22, "work_of_separation_J_m2": 3.41, "roomiest_hole_radius_A": 2.49, "roomiest_hole_radius_in_the_bulk_A": 2.3, "repeat_in_coincidence_cells": 2, "found_by": "A search of 6,984 trials on interatomic potentials, ranked by the learned PET-MAD, varied the grains' slide, the boundary's number of atoms and its repeat, at the crystal's composition. r²SCAN relaxed the lowest candidates, and this is the lowest of those that ended soundly, or the simplest that ties with it. Another form lies within 3% of its energy."}, "in_the_perfect_crystal": [{"form": "in place of Co", "r²SCAN": {"site_without_the_guest": {"neighbours": "8 Si at a mean 2.30 Å", "Voronoi_volume_A3": 10.6}, "guest_to_neighbours_A": {"Si": [2.48, 2.48, 2.48, 2.48, 2.48, 2.48, 2.48, 2.48]}, "guest_Voronoi_volume_A3": 13.2, "largest_move_of_the_host_A": 0.18, "guest_Bader_charge_e": 1.88}}], "at_the_boundary": [{"form": "in place of Co, 0.2 Å from the plane", "such_places_per_nm2": 1.12, "r²SCAN": {"site_without_the_guest": {"neighbours": "6 Si at a mean 2.44 Å and 4 Co at a mean 2.58 Å", "Voronoi_volume_A3": 12.4}, "guest_to_neighbours_A": {"Co": [2.44, 2.48, 2.53, 2.7], "Si": [2.45, 2.55, 2.58, 2.59, 2.59, 2.86]}, "guest_Voronoi_volume_A3": 14.2, "largest_move_of_the_host_A": 0.31, "guest_Bader_charge_e": 2.06, "segregation_energy_eV": -2.25}}, {"form": "in place of Co, 1.6 Å from the plane (the roomiest site)", "such_places_per_nm2": 1.12, "r²SCAN": {"site_without_the_guest": {"neighbours": "6 Si at a mean 2.31 Å and 3 Co at a mean 2.86 Å", "Voronoi_volume_A3": 12.8}, "guest_off_that_site_A": 1.17, "guest_to_neighbours_A": {"Co": [2.34, 2.53, 2.62, 2.79], "Si": [2.42, 2.49, 2.61, 2.64, 2.67, 2.72, 2.73, 2.73]}, "guest_Voronoi_volume_A3": 13.1, "largest_move_of_the_host_A": 0.2, "guest_Bader_charge_e": 2.2, "segregation_energy_eV": -1.09}}, {"form": "off its site, 1.8 Å from the plane, with one Co site left empty 2.1 Å away", "such_places_per_nm2": 1.12, "r²SCAN": {"site_without_the_guest": {"neighbours": "7 Si at a mean 2.35 Å and 2 Co at a mean 2.56 Å", "Voronoi_volume_A3": 11.5}, "guest_off_that_site_A": 2.15, "guest_to_neighbours_A": {"Co": [2.35, 2.53, 2.61, 2.62, 2.72], "Si": [2.5, 2.52, 2.54, 2.56, 2.57, 2.58, 2.61]}, "guest_Voronoi_volume_A3": 12.2, "largest_move_of_the_host_A": 0.56, "guest_Bader_charge_e": 2.22, "segregation_energy_eV": -1.03}}, {"form": "in place of Co, on the plane", "such_places_per_nm2": 1.12, "r²SCAN": {"site_without_the_guest": {"neighbours": "9 Si at a mean 2.47 Å", "Voronoi_volume_A3": 12.7}, "guest_to_neighbours_A": {"Si": [2.46, 2.48, 2.53, 2.62, 2.66, 2.68, 2.71, 2.76, 2.79]}, "guest_Voronoi_volume_A3": 15.4, "largest_move_of_the_host_A": 0.25, "guest_Bader_charge_e": 1.87, "segregation_energy_eV": -0.75}}, {"form": "in place of Co, 2.0 Å from the plane", "such_places_per_nm2": 1.12, "r²SCAN": {"site_without_the_guest": {"neighbours": "7 Si at a mean 2.30 Å and 2 Co at a mean 2.76 Å", "Voronoi_volume_A3": 10.9}, "guest_off_that_site_A": 0.33, "guest_to_neighbours_A": {"Co": [2.34, 2.79], "Si": [2.4, 2.44, 2.45, 2.46, 2.55, 2.59, 2.77]}, "guest_Voronoi_volume_A3": 13.1, "largest_move_of_the_host_A": 0.4, "guest_Bader_charge_e": 1.99, "segregation_energy_eV": -0.71}}, {"form": "in place of Co, 2.0 Å from the plane", "such_places_per_nm2": 1.12, "r²SCAN": {"site_without_the_guest": {"neighbours": "7 Si at a mean 2.29 Å and 1 Co at a mean 2.61 Å", "Voronoi_volume_A3": 10.9}, "guest_off_that_site_A": 0.32, "guest_to_neighbours_A": {"Co": [2.37], "Si": [2.43, 2.45, 2.49, 2.5, 2.51, 2.64, 2.68]}, "guest_Voronoi_volume_A3": 13.8, "largest_move_of_the_host_A": 0.47, "guest_Bader_charge_e": 1.95, "segregation_energy_eV": -0.57}}, {"form": "in place of Co, 2.8 Å from the plane (the tightest site)", "such_places_per_nm2": 1.12, "r²SCAN": {"site_without_the_guest": {"neighbours": "8 Si at a mean 2.30 Å", "Voronoi_volume_A3": 10.5}, "guest_to_neighbours_A": {"Si": [2.46, 2.46, 2.46, 2.48, 2.48, 2.51, 2.51, 2.53]}, "guest_Voronoi_volume_A3": 13.4, "largest_move_of_the_host_A": 0.29, "guest_Bader_charge_e": 1.93, "segregation_energy_eV": 0.53}}], "lowest_form": {"segregation_energy_eV": {"r²SCAN": -2.25, "PBEsol": -2.19, "RPBE": -1.96}, "agreement": "The methods agree on the sign. In r²SCAN, PBEsol and RPBE the boundary binds the guest. They span 0.29 eV, or 13% of the largest."}, "cohesion": {"method": "The cell is parted at a weak cut, though not the weakest, by 13 Å of vacuum, with a dipole correction, and relaxed. The change in the work of separation is the guest's energy on the faces less that in its lowest form at the boundary (Rice and Wang's measure), so a positive one strengthens it and a negative one embrittles it. This is ideal brittle parting, with no plasticity, and it matters only as far as the guest gathers there. r²SCAN relaxed 4 of the potential's forms on the faces.", "lab_check": "Too few measurements could be compared to pass or fail our changes to cohesion in conducting compounds. r²SCAN had the right sign for 0 of 2 guests that mechanical tests find to strengthen NiAl's boundaries, or for 2 of 2 with the guest left where the cut finds it. No other compound was checked.", "doubts": ["Some of these results are doubtful; see the notes after them."], "with_the_guest_in_its_lowest_form_on_or_just_under_either_face": {"form": "0.5 Å beneath the outermost plane of a face that ends in Co and Si, though open to the vacuum, with one Co site left empty on the other face", "r²SCAN": {"site_without_the_guest": {"neighbours": "6 Si at a mean 2.48 Å and 2 Co at a mean 2.45 Å"}, "guest_to_neighbours_A": {"Co": [2.53, 2.53, 2.65, 2.71], "Si": [2.54, 2.73, 2.73, 2.75, 2.8]}, "largest_move_of_the_host_A": 0.49, "guest_Bader_charge_e": 1.49, "change_in_work_function_eV": -0.04, "segregation_energy_eV": -2.88}, "change_in_work_of_separation_eV_per_guest": {"r²SCAN": -0.63, "PBEsol": -0.84, "RPBE": -0.65}, "at_this_coverage": {"r²SCAN": {"J_m2": -0.11, "percent_of_the_clean_work": -3.3}}, "agreement": "The methods agree on the sign. In r²SCAN, PBEsol and RPBE it lowers the work of this parting, which may not be the easiest. They span 0.21 eV, or 25% of the largest."}, "with_the_guest_left_where_that_cut_finds_it": "the same form", "notes_on_the_results": {"doubts": ["In r²SCAN and RPBE, on the faces, the cell without the guest is magnetic, which may be an artefact.", "So its faces are metastable, and the value of a guest that disturbs them is unsure by up to about 0.6 eV."]}}, "structure": {"about": "The lowest form at the boundary, relaxed in r²SCAN, in Å, from the guest outwards. The boundary is normal to z.", "cell": [[10.631, 0.0, 0.0], [0.0, 8.405, 0.0], [0.0, 0.0, 24.816]], "atoms": "Al 0.00 0.00 0.00; Co -1.29 -1.80 -1.03; Si 2.36 -0.63 0.19; Co 1.56 0.66 -1.82; Co 1.36 0.35 2.11; Si 0.55 -2.48 0.20; Si -2.58 -0.04 -0.06; Si 0.19 2.36 -1.05; Si 0.19 2.18 1.38; Co -1.27 -1.89 1.44; Si 0.12 -0.99 -2.68; Si 0.11 -1.30 3.14; Si -2.61 2.15 1.37; Si -2.63 2.32 -1.05; Si 2.79 1.98 1.33; Si 0.14 1.46 -3.51; Si 2.70 2.50 -1.10; Si -2.61 -1.01 -2.72; Si -3.09 -2.52 0.20; Si 2.76 -1.03 -2.74; Si 0.06 -3.56 -1.88; Si 0.08 1.20 3.87; Co 1.44 3.86 0.27; Co 4.09 0.91 -0.27; Si 2.71 -1.32 2.97; Co -1.24 3.12 -2.60; Co -3.76 0.31 2.05; Si -2.58 -1.33 3.18; Co -1.23 2.92 2.94; Si 0.06 -3.75 2.20; Co -4.02 0.63 -1.80; Co 4.08 -1.67 -0.95; Co -1.24 -0.17 -4.33; Si -2.62 1.46 -3.52; Co 1.42 -2.74 -3.47; Si 2.77 -3.45 -1.71; Si -2.53 1.20 3.86; Si 2.78 1.52 -3.56; Si -2.56 -3.58 -1.88; Si 4.06 -2.36 1.13; Si 2.71 1.16 3.84; Si -4.85 -0.65 0.21; Co -1.23 -0.47 4.78; Si -2.54 -3.77 2.20; Co 1.45 -3.03 3.86; Si 2.68 -4.00 2.19; Co -3.90 3.79 0.28; Si 0.09 -1.88 -5.18; Si -5.23 1.96 1.33; Co 4.10 2.80 3.00; Si -5.16 2.48 -1.11; Co 1.42 2.33 -5.19; Co 4.08 3.28 -2.67; Si 0.08 3.99 -4.35; Co -3.91 -2.76 -3.48; Si 0.11 -2.18 5.56; Si 0.09 3.71 4.71; Si -5.24 -1.04 -2.74; Co 4.08 -0.18 -4.41; Si 0.10 0.63 -6.01; Co 1.41 2.03 5.53; Si -2.57 -1.88 -5.17; Si -5.17 -1.32 2.96; Si 2.74 -1.88 -5.21; Co 4.10 -0.51 4.59; Co -3.92 -3.05 3.86; Si 0.11 0.37 6.41; Si -2.56 3.98 -4.37; Si -2.56 -2.19 5.56; Si -5.24 -3.46 -1.71; Si -5.15 1.15 3.82; Si -2.55 3.71 4.71; Si -5.25 1.51 -3.56; Si 2.75 4.03 -4.38; Si 2.77 -2.18 5.52; Si 2.77 3.68 4.70; Si -2.58 0.62 -6.03; Si 2.74 0.65 -6.08; Si -5.14 -4.00 2.17; Si 2.76 0.32 6.32; Co -3.90 2.32 -5.21; Si -2.57 0.35 6.42; Co -3.87 2.02 5.52; Co -1.24 -3.56 -6.03; Co 1.40 -1.04 -6.91; Co 1.44 -1.33 7.22; Si 0.09 3.16 -6.86; Co -1.23 -3.86 6.40; Si -5.22 -1.89 -5.21; Si 0.12 2.87 7.25; Co -1.24 1.44 -7.68; Si -5.22 4.01 -4.39; Si -5.22 -2.18 5.53; Si -5.23 3.67 4.70; Co -3.89 -1.06 -6.88; Si -2.57 3.16 -6.89; Si -5.22 0.65 -6.08; Si 2.76 3.16 -6.87; Co 4.08 -3.56 -6.05; Si 0.08 -2.73 -7.73; Si -5.22 0.32 6.33; Si -2.56 2.86 7.26; Si 2.75 2.86 7.20; Co -1.23 1.18 8.12; Co -3.90 -1.35 7.21; Co 4.10 -3.86 6.37; Si 0.07 -0.23 -8.57; Si -2.55 -2.73 -7.73; Si 0.10 -3.00 8.07; Si 2.76 -2.71 -7.71; Co 4.05 1.48 -7.78; Si 0.15 -0.47 8.90; Si -2.56 -0.24 -8.56; Si -2.54 -3.00 8.09; Si 2.76 -3.02 8.01; Si 2.69 -0.18 -8.61; Co 4.07 1.15 7.99; Si -5.23 3.16 -6.91; Si -2.63 -0.47 8.89; Si 2.79 -0.54 8.87; Si -5.20 2.86 7.21; Si 0.14 2.30 -9.22; Co 1.46 4.01 -8.55; Si -5.23 -2.72 -7.73; Co -1.23 -1.94 -9.50; Co 1.48 3.75 8.94; Si 0.19 1.99 9.68; Si -2.57 2.26 -9.35; Si -5.21 -0.20 -8.56; Si -5.19 -3.05 8.04; Si 2.71 2.29 -9.44; Co -1.23 -2.09 9.82; Co -3.89 4.01 -8.59; Si 2.79 2.01 9.69; Si -5.27 -0.56 8.85; Si -2.59 1.94 9.84; Co 4.06 -1.86 -9.42; Co -3.87 3.72 8.96; Co 1.29 0.69 -10.39; Co 1.53 0.34 10.63; Co 4.08 -2.35 9.74; Si 0.09 -3.68 -10.24; Si -5.19 2.28 -9.41; Co -3.92 0.61 -10.25; Si 0.17 -1.21 -11.05; Si -5.23 2.03 9.63; Si 2.69 -3.48 -10.26; Si -2.50 -3.67 -10.25; Si 0.11 -3.80 10.54; Co -4.09 0.33 10.56; Co -1.08 2.80 -11.00; Si -2.61 -1.02 -11.07; Si 0.19 -1.36 11.36; Si 2.75 -1.01 -11.08; Si -2.52 -3.80 10.57; Si 2.71 -1.52 11.29; Si -2.61 -1.18 11.37; Co -1.10 2.86 11.32; Si 2.80 -4.01 10.77; Si -5.12 -3.45 -10.27; Si -5.25 -1.04 -11.07; Si 4.15 3.25 -11.26; Si -0.17 0.93 12.40; Co 4.16 2.58 11.48; Si -5.14 -1.54 11.30; Co 1.47 -2.87 -12.16; Si -5.19 -3.99 10.76; Si 2.32 1.59 -12.29; Co -2.51 1.08 -12.39; Si 0.70 3.44 -12.24; Co 4.06 0.03 12.15; Si -2.89 3.36 -12.21; Co -3.82 -2.93 -12.19; Si -4.75 1.44 -12.24"}, "run_times": ["relaxations with the learned potential PET-MAD, which propose the guest's sites, 3 runs (96 to 174 atoms): 104 to 778 s each on 16 vCPUs (AMD EPYC).", "r²SCAN relaxation, 14 runs (96 to 174 atoms): 70 to 377 s each on 8 vCPUs (AMD EPYC, Intel Xeon).", "r²SCAN single point, with a search for lower electronic states, in the DFT code, 2 runs (96 atoms): 477 to 515 s each on 8 vCPUs (AMD EPYC).", "PBEsol stresses of the perfect crystal, for its lattice, in the DFT code (3 atoms): 6 s on 16 vCPUs (AMD EPYC).", "PBEsol single point, with a search for lower electronic states, in the DFT code, 2 runs (96 atoms): 176 to 235 s each on 8 vCPUs (AMD EPYC).", "RPBE stresses of the perfect crystal, for its lattice, in the DFT code (3 atoms): 6 s on 16 vCPUs (AMD EPYC).", "RPBE single point, with a search for lower electronic states, in the DFT code, 2 runs (96 atoms): 163 to 281 s each on 8 vCPUs (AMD EPYC).", "r²SCAN single point, with a search for lower electronic states, in the DFT code, 2 runs (174 atoms): 43 to 143 s each on one H200.", "r²SCAN single point, with a search for lower electronic states, in the DFT code, 7 runs (174 atoms): 558 to 2,786 s each on 16 vCPUs (AMD EPYC, Intel Xeon).", "PBEsol single point, with a search for lower electronic states, in the DFT code (174 atoms): 356 s on 16 vCPUs (Intel Xeon 6975P-C).", "PBEsol single point, with a search for lower electronic states, in the DFT code, 3 runs (174 atoms): 22 to 63 s each on one H100.", "RPBE single point, with a search for lower electronic states, in the DFT code (174 atoms): 475 s on 16 vCPUs (Intel Xeon 6975P-C).", "RPBE single point, with a search for lower electronic states, in the DFT code, 3 runs (174 atoms): 25 to 54 s each on one H100.", "r²SCAN relaxation (174 atoms): 28 s on one H200.", "r²SCAN relaxation, 8 runs (174 atoms): 689 to 6,354 s each on 16 vCPUs (AMD EPYC, AMD EPYC 9755, Intel Xeon, Intel Xeon 6975P-C).", "r²SCAN relaxation (174 atoms): 61 s on one H100.", "r²SCAN single point, with a search for lower electronic states, in the DFT code (174 atoms): 146 s on one H100.", "r²SCAN single point, with a search for lower electronic states, in the DFT code, 2 runs (174 atoms): 2,389 to 3,476 s each on 32 vCPUs (Intel Xeon)."]}